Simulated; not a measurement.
{"formula": "Li4TaNb3O12", "space_group": "R3", "property": "surface energy and band edges", "of": {"face": "(1 0 -1 1)", "terminations": ["LiO, with NbO2 at 0.63 Å, LiO at 1.10 Å and TaO2 at 1.73 Å beneath it as cut", "NbO2, with LiO at 0.63 Å, NbO2 at 1.10 Å, LiO at 1.72 Å and TaO2 at 2.20 Å beneath it as cut"]}, "method": {"name": "r²SCAN on a slab", "program": "dft"}, "notes": ["The cut breaks 14.6 Li–O (2.04 to 2.26 Å) and 10.4 Nb–O (1.89 to 2.12 Å) bonds per nm², for the two new faces together.", "The slab's two sides differ, so its energy and stress are their means, and any pair of numbers is in the order of the terminations.", "The slab is bare and stoichiometric. A learned potential (PET-OMat) chose its cut.", "The values leave out spin–orbit coupling.", "The remaining notes are on the crystal's structure and ground state.", "In a wide-gap oxide of Ti, V, Nb, Ta, Mo or W, the gap in r²SCAN is typically 0 to 15% below the measured edge of absorption, by our tests."], "caution": "Some of these results are doubtful; see the notes after them.", "values": {"mean_surface_energy_J_per_m2": null, "ionisation_energy_eV": null, "electron_affinity_eV": null}, "structure": {"cell": {"a": 5.137, "c": 27.725}, "sites": [["Li", "3a", 0, 0, 0], ["Li", "3a", 0, 0, 0.248], ["Li", "3a", 0, 0, 0.4984], ["Li", "3a", 0, 0, 0.7486], ["Ta", "3a", 0, 0, 0.3573], ["Nb", "3a", 0, 0, 0.1076], ["Nb", "3a", 0, 0, 0.6077], ["Nb", "3a", 0, 0, 0.8577], ["O", "9b", 0.0099, 0.3783, 0.4732], ["O", "9b", 0.0105, 0.6318, 0.723], ["O", "9b", 0.0101, 0.6316, 0.2232], ["O", "9b", 0.0108, 0.3799, 0.9732]], "relaxed_in": "r²SCAN", "starting_structure": "an ordered model of a disordered alloy, made by putting other elements into a structure from the Materials Project or the Crystallography Open Database and relaxing it with the learned potential PET-OMat", "slab": {"atoms": 100, "thickness_A": 22.0, "surface_cell": {"a": 5.14, "b": 9.71, "gamma": 105.3}}}, "ground_state": {"method": "r²SCAN", "program": "dft", "energy_above_hull_meV_per_atom": 1, "magnetic_order": "none"}, "notes_on_the_results": {"notes": ["As cut, the slab has an electric field inside, from a polar cut or from charge that passes between its sides, and it wasn't relaxed. Another termination of this face needn't have one. Such a field tilts a slab's levels, and makes its energy depend on its thickness. So its figures are unreliable, and none is given as a value."], "on_the_method": {"known_error": "None applies, since it gives no value."}}, "run_times": {"this_property": ["The learned potential PET-OMat, first guess at the structure, which DFT may not use (20 atoms): 8 s on 4 vCPUs (AMD EPYC).", "The learned potential PET-OMat, screening and relaxations of candidate slabs, 7 runs: from 10 s (at most 128 atoms) to 15 min (at most 128 atoms, 14 faces) on 16 vCPUs, summing to 38 min.", "r²SCAN single point, 28 runs: from 15 s (40 atoms, 36 k-points) to 9.5 min (200 atoms, 36 k-points, cell with vacuum) on 16 vCPUs (AMD EPYC), summing to 57 min.", "r²SCAN single point, 5 runs (20 atoms): from 17 s (56 k-points) to 29 s (90 k-points) on 4 vCPUs (AMD EPYC), summing to 1.8 min.", "r²SCAN relaxation in a fixed cell, 8 runs (4 k-points, cell with vacuum): from 56 s (100 atoms, 9 steps) to 9.3 min (220 atoms, 21 steps) on 16 vCPUs (AMD EPYC), summing to 24 min.", "r²SCAN single point with band energies, 4 runs (cell with vacuum): from 3.5 min (140 atoms, 9 k-points, bands at 17 k-points) to 5.7 min (220 atoms, 4 k-points, bands at 14 k-points) on 16 vCPUs (AMD EPYC), summing to 17 min.", "r²SCAN single point with band energies (20 atoms, 32 k-points, bands at 1 k-point): 7 s on 4 vCPUs (AMD EPYC).", "HSE06 single point with band energies (20 atoms, 32 k-points, bands at 6 k-points): 30 s on 16 vCPUs (AMD EPYC).", "HSE06 single point, 4 runs (cell with vacuum): from 22 min (100 atoms, 4 k-points) to 77 min (140 atoms, 3 k-points) on 32 vCPUs, summing to 3.2 h.", "Together these used 140 vCPU-hours.", "These runs were for 8 cuts of its faces together."]}}